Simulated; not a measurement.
{"material": "amorphous Ga₀.₈Ba₀.₂O₁.₄ on InAs", "family": "amorphous insulators on silicon, germanium and other cubic channels", "design": {"channel": "InAs", "host": "Ga", "guest": "Ba", "share": 0.2, "nitrogen": 0}, "what": "one cell of amorphous Ga₀.₈Ba₀.₂O₁.₄", "formula": "Ba10Ga40O70", "method": "Quenched from the melt with the learned potential PET-MAD, which also gave the vibrations, and relaxed with its cell in r²SCAN (our DFT code). The gap with vibrations is from one snapshot, so its difference from the gap at rest is noisy. A gap is at Γ. It passes over one filled level for every 20 anions, and up to as many empty ones that are spread over fewer than ten atoms. The optical permittivity is from r²SCAN in VASP.", "check_against_measurements": {"summary": "This method failed its check, against internal photoemission from one group on 12 channels and photoemission from seven groups on silicon. Between channels, a change in the insulator's conduction edge over the channel's valence edge was 0.68 eV off (root mean square), where 0.5 was allowed and predicting no change gives 0.70. A change of insulator was 0.69 eV off for electrons, against 0.64, and 0.87 for holes, against 0.92. Without silica, both were about twice as far off as predicting no change. Against internal photoemission, the conduction edges of insulators other than silica lay 0.5 eV too low on silicon, on average, and 0.5 eV too high on germanium. Barriers for holes were 0.7 eV too high on average, and Al₂O₃'s and HfO₂'s on silicon 0.9 to 2.3 eV too high. Nine of the alloy channels weren't compared, SiGe among them. The channel's gap, which the barrier for electrons subtracts, is unchecked, as are the density, the permittivity and the bonds.", "properties": {}}, "caveats": ["By our own rule, a cell is partly crystallised if its cations' strongest Bragg peak is over half a perfect crystal's. Glassy ones have 0.15 to 0.4 of it, and some lie between.", "The hybrid's gaps of these glasses can miss those of real films by about 2 eV either way. Silica's is 9.9 eV against a measured 8.9 (Afanas'ev and Stesmans, 2000)."], "quench_ps": 14.4, "partly_crystallised": false, "density_g_cm3": 4.868, "optical_permittivity_zz": 3.178, "gap_ev": {"r2scan": 2.662, "hse06": 3.745, "dielectric_dependent_pbe0": 5.092, "dielectric_dependent_pbe0_with_vibrations": 4.752}, "cations": {"Ba": {"anions_around": 6.9, "median_bond_angstrom": 2.842}, "Ga": {"anions_around": 4.15, "median_bond_angstrom": 1.868}}, "largest_force_left_ev_angstrom": 0.057, "structure_from_learned_potential": {"lattice_angstrom": [[12.193, 0.0, 0.0], [0.0, 12.193, 0.0], [0.0, 0.0, 12.193]], "sites_fractional": [["Ba", 0.6424, 0.7554, 0.6238], ["O", 0.6706, 0.9367, 0.0344], ["Ba", 0.7623, 0.8139, 0.2099], ["O", 0.352, 0.4687, 0.7878], ["O", 0.4427, 0.6678, 0.657], ["O", 0.9734, 0.6811, 0.687], ["O", 0.5903, 0.6605, 0.2308], ["Ga", 0.0735, 0.3352, 0.8957], ["O", 0.8307, 0.0352, 0.279], ["Ba", 0.4892, 0.0437, 0.1396], ["O", 0.396, 0.0462, 0.7384], ["Ga", 0.3715, 0.9554, 0.6063], ["O", 0.6886, 0.4762, 0.4008], ["O", 0.3876, 0.7691, 0.2947], ["Ga", 0.1939, 0.677, 0.4043], ["O", 0.653, 0.3782, 0.6975], ["O", 0.3683, 0.3049, 0.3367], ["O", 0.4519, 0.9613, 0.943], ["O", 0.292, 0.6541, 0.5134], ["O", 0.5882, 0.1721, 0.8505], ["O", 0.0204, 0.4646, 0.6261], ["O", 0.6247, 0.1641, 0.2488], ["O", 0.0482, 0.8945, 0.7794], ["O", 0.8233, 0.641, 0.4992], ["O", 0.4174, 0.535, 0.3719], ["Ba", 0.4595, 0.3402, 0.9292], ["Ga", 0.8408, 0.5081, 0.4302], ["O", 0.9911, 0.8537, 0.542], ["Ba", 0.2117, 0.0063, 0.8728], ["Ga", 0.9755, 0.1673, 0.0421], ["Ga", 0.669, 0.6337, 0.9396], ["Ga", 0.1985, 0.3895, 0.1003], ["Ga", 0.9199, 0.1494, 0.7998], ["O", 0.2202, 0.8475, 0.1516], ["Ga", 0.5119, 0.0442, 0.8292], ["O", 0.9618, 0.3111, 0.996], ["Ga", 0.308, 0.7287, 0.6482], ["Ga", 0.083, 0.4934, 0.2745], ["O", 0.5087, 0.4715, 0.5636], ["O", 0.3326, 0.0898, 0.5352], ["O", 0.0205, 0.1139, 0.9076], ["Ga", 0.9118, 0.7523, 0.9905], ["Ga", 0.5699, 0.544, 0.3243], ["O", 0.2143, 0.171, 0.7314], ["Ga", 0.4444, 0.6104, 0.5129], ["O", 0.346, 0.0226, 0.2891], ["O", 0.1422, 0.3543, 0.235], ["O", 0.6022, 0.8989, 0.3039], ["Ga", 0.0607, 0.8903, 0.4156], ["O", 0.0465, 0.1068, 0.1583], ["Ba", 0.8519, 0.1656, 0.4734], ["O", 0.0353, 0.0379, 0.3931], ["O", 0.6097, 0.9238, 0.7979], ["O", 0.2027, 0.3166, 0.968], ["Ba", 0.3852, 0.6558, 0.1191], ["Ga", 0.9571, 0.9344, 0.6654], ["Ga", 0.5314, 0.7732, 0.3311], ["Ga", 0.7117, 0.4828, 0.7947], ["Ga", 0.3203, 0.4256, 0.4071], ["Ga", 0.9521, 0.7015, 0.5387], ["O", 0.1977, 0.8367, 0.3914], ["O", 0.0506, 0.6695, 0.4383], ["Ga", 0.8988, 0.3636, 0.6704], ["Ga", 0.2396, 0.5496, 0.8328], ["Ga", 0.1023, 0.7708, 0.1993], ["O", 0.4917, 0.897, 0.5488], ["O", 0.285, 0.3944, 0.5593], ["O", 0.9798, 0.0871, 0.6623], ["O", 0.0759, 0.4923, 0.0975], ["O", 0.9972, 0.8593, 0.2727], ["O", 0.3402, 0.4447, 0.1232], ["O", 0.695, 0.6315, 0.7886], ["O", 0.0954, 0.4848, 0.8477], ["O", 0.0073, 0.6761, 0.8907], ["O", 0.9333, 0.4946, 0.3112], ["O", 0.2662, 0.8692, 0.6688], ["O", 0.1994, 0.6673, 0.7417], ["O", 0.5637, 0.6728, 0.4429], ["Ga", 0.095, 0.6083, 0.007], ["Ga", 0.0938, 0.1937, 0.6533], ["O", 0.7929, 0.6668, 0.0225], ["Ga", 0.4034, 0.4142, 0.6575], ["Ga", 0.9769, 0.0148, 0.2512], ["Ga", 0.296, 0.8861, 0.28], ["O", 0.6367, 0.2686, 0.4589], ["O", 0.4462, 0.2753, 0.6944], ["Ga", 0.7219, 0.9972, 0.7248], ["Ga", 0.13, 0.411, 0.5387], ["O", 0.4339, 0.2346, 0.1008], ["O", 0.0166, 0.2833, 0.758], ["O", 0.8234, 0.3899, 0.5377], ["O", 0.664, 0.1041, 0.6363], ["O", 0.5543, 0.7243, 0.9731], ["O", 0.5638, 0.4074, 0.2379], ["O", 0.8242, 0.1268, 0.0617], ["O", 0.864, 0.4648, 0.7811], ["O", 0.6596, 0.477, 0.9391], ["Ba", 0.2013, 0.1692, 0.336], ["Ga", 0.9879, 0.5481, 0.7569], ["O", 0.2375, 0.6193, 0.9652], ["O", 0.1634, 0.637, 0.2573], ["Ga", 0.653, 0.3058, 0.3113], ["O", 0.8991, 0.895, 0.022], ["Ga", 0.6596, 0.2258, 0.7273], ["O", 0.8111, 0.9058, 0.6514], ["Ga", 0.4254, 0.3422, 0.2004], ["Ga", 0.3473, 0.1713, 0.6603], ["Ga", 0.0782, 0.7523, 0.7718], ["Ba", 0.5304, 0.0668, 0.432], ["O", 0.1716, 0.4789, 0.4087], ["O", 0.7984, 0.2878, 0.2586], ["O", 0.0158, 0.7075, 0.0946], ["O", 0.811, 0.0454, 0.8393], ["O", 0.0794, 0.2663, 0.5242], ["Ba", 0.8453, 0.4464, 0.1122], ["Ga", 0.7669, 0.1482, 0.2022], ["O", 0.8181, 0.2401, 0.7258], ["Ga", 0.6476, 0.3981, 0.5366], ["Ga", 0.7977, 0.9973, 0.9827], ["Ga", 0.5731, 0.8669, 0.9419]]}, "structure_after_r2scan": {"lattice_angstrom": [[11.926, 0.052, 0.183], [0.052, 12.347, 0.101], [0.183, 0.101, 12.24]], "sites_fractional": [["Ba", 0.6429, 0.7576, 0.6222], ["O", 0.6688, 0.9322, 0.0342], ["Ba", 0.77, 0.8156, 0.2089], ["O", 0.3521, 0.4618, 0.7827], ["O", 0.4435, 0.6661, 0.6535], ["O", 0.9701, 0.6775, 0.6901], ["O", 0.5991, 0.6609, 0.2273], ["Ga", 0.0746, 0.3353, 0.8948], ["O", 0.8307, 0.0382, 0.2855], ["Ba", 0.4957, 0.0472, 0.1405], ["O", 0.3919, 0.0418, 0.7392], ["Ga", 0.3692, 0.9548, 0.6083], ["O", 0.692, 0.4774, 0.3971], ["O", 0.3915, 0.7689, 0.2867], ["Ga", 0.1943, 0.6742, 0.4019], ["O", 0.6466, 0.3817, 0.7025], ["O", 0.3749, 0.3061, 0.3377], ["O", 0.4442, 0.9628, 0.9502], ["O", 0.2915, 0.6538, 0.5116], ["O", 0.5786, 0.1711, 0.852], ["O", 0.0182, 0.4634, 0.6258], ["O", 0.6225, 0.1697, 0.2532], ["O", 0.0422, 0.8897, 0.7815], ["O", 0.8197, 0.6427, 0.5051], ["O", 0.4204, 0.5365, 0.369], ["Ba", 0.4567, 0.3417, 0.931], ["Ga", 0.842, 0.5149, 0.4322], ["O", 0.9957, 0.8514, 0.5468], ["Ba", 0.2032, 0.0003, 0.8744], ["Ga", 0.9734, 0.1671, 0.0414], ["Ga", 0.6668, 0.6361, 0.9399], ["Ga", 0.1998, 0.3884, 0.0992], ["Ga", 0.9154, 0.1509, 0.7984], ["O", 0.2206, 0.8497, 0.1502], ["Ga", 0.5054, 0.0433, 0.8335], ["O", 0.9615, 0.3106, 0.999], ["Ga", 0.3072, 0.7288, 0.6435], ["Ga", 0.0862, 0.4939, 0.2732], ["O", 0.5102, 0.4707, 0.5591], ["O", 0.3318, 0.0886, 0.5368], ["O", 0.0151, 0.1131, 0.9068], ["Ga", 0.9125, 0.753, 0.9894], ["Ga", 0.5753, 0.5451, 0.3204], ["O", 0.2159, 0.1771, 0.7344], ["Ga", 0.4465, 0.6085, 0.5111], ["O", 0.3475, 0.0194, 0.2896], ["O", 0.1451, 0.3553, 0.237], ["O", 0.6057, 0.8978, 0.3043], ["Ga", 0.0609, 0.8892, 0.416], ["O", 0.0473, 0.108, 0.1562], ["Ba", 0.8581, 0.1727, 0.4739], ["O", 0.0396, 0.0359, 0.393], ["O", 0.6052, 0.9241, 0.8005], ["O", 0.2054, 0.3185, 0.9676], ["Ba", 0.3872, 0.6514, 0.1179], ["Ga", 0.9584, 0.9366, 0.666], ["Ga", 0.5354, 0.7716, 0.3274], ["Ga", 0.704, 0.4847, 0.7972], ["Ga", 0.3249, 0.4258, 0.406], ["Ga", 0.9507, 0.7025, 0.5429], ["O", 0.199, 0.8321, 0.3884], ["O", 0.0464, 0.6704, 0.4358], ["Ga", 0.8936, 0.3641, 0.6736], ["Ga", 0.2411, 0.5478, 0.8298], ["Ga", 0.102, 0.7706, 0.1996], ["O", 0.4924, 0.8962, 0.55], ["O", 0.2867, 0.3909, 0.5576], ["O", 0.9841, 0.0869, 0.6644], ["O", 0.0763, 0.4932, 0.0989], ["O", 0.9966, 0.8616, 0.2746], ["O", 0.344, 0.4434, 0.1208], ["O", 0.6921, 0.6324, 0.7885], ["O", 0.0953, 0.482, 0.8448], ["O", 0.0094, 0.6749, 0.8938], ["O", 0.9338, 0.4969, 0.3115], ["O", 0.2607, 0.8664, 0.6666], ["O", 0.1992, 0.6645, 0.7398], ["O", 0.5666, 0.6739, 0.44], ["Ga", 0.0967, 0.6099, 0.0097], ["Ga", 0.0953, 0.1961, 0.6552], ["O", 0.7906, 0.669, 0.0212], ["Ga", 0.4058, 0.4076, 0.6539], ["Ga", 0.98, 0.0163, 0.2536], ["Ga", 0.2978, 0.8851, 0.2762], ["O", 0.6422, 0.2712, 0.4616], ["O", 0.4561, 0.2691, 0.6837], ["Ga", 0.7177, 0.001, 0.7256], ["Ga", 0.1297, 0.4095, 0.5376], ["O", 0.4357, 0.2353, 0.1037], ["O", 0.0137, 0.2829, 0.7607], ["O", 0.8207, 0.3978, 0.5414], ["O", 0.6554, 0.1053, 0.6375], ["O", 0.5476, 0.7261, 0.9721], ["O", 0.5709, 0.4094, 0.2352], ["O", 0.8202, 0.1219, 0.0635], ["O", 0.8598, 0.4625, 0.7848], ["O", 0.6514, 0.4817, 0.9431], ["Ba", 0.2077, 0.1698, 0.3374], ["Ga", 0.9869, 0.5437, 0.7554], ["O", 0.2419, 0.6155, 0.9615], ["O", 0.1662, 0.637, 0.2551], ["Ga", 0.6557, 0.308, 0.314], ["O", 0.902, 0.8942, 0.0189], ["Ga", 0.6441, 0.2281, 0.7231], ["O", 0.8096, 0.9115, 0.6508], ["Ga", 0.4313, 0.3433, 0.1994], ["Ga", 0.3508, 0.1682, 0.6601], ["Ga", 0.0753, 0.7496, 0.7707], ["Ba", 0.5364, 0.0632, 0.4328], ["O", 0.1733, 0.48, 0.408], ["O", 0.8047, 0.2851, 0.2587], ["O", 0.0153, 0.7092, 0.0969], ["O", 0.8059, 0.047, 0.8393], ["O", 0.0774, 0.2672, 0.5254], ["Ba", 0.8431, 0.4479, 0.1145], ["Ga", 0.7683, 0.149, 0.2058], ["O", 0.8121, 0.2386, 0.7194], ["Ga", 0.6524, 0.3998, 0.5369], ["Ga", 0.7981, 0.996, 0.9819], ["Ga", 0.5681, 0.8676, 0.9445]]}, "run_times": ["r²SCAN and HSE06 on the channel's crystal in our DFT code (8 atoms): 52 s on 16 vCPUs (AMD EPYC).", "melt, quench and vibrations of the glass with PET-MAD, 6 runs (120 atoms): 3,152 to 3,788 s each on 4 vCPUs (AMD EPYC).", "r²SCAN relaxation of the glass in our DFT code, 6 runs (120 atoms): 149 to 359 s each on 16 vCPUs (AMD EPYC, Intel Xeon).", "levels of the glass in our DFT code, once with HSE06 and twice with dielectric-dependent PBE0, 6 runs (120 atoms): 638 to 906 s each on 16 vCPUs (AMD EPYC, Intel Xeon).", "melt and quench of the insulator on the channel with PET-MAD, 10 runs (268 atoms): 581 to 1,419 s each on 16 vCPUs (AMD EPYC, Intel Xeon).", "r²SCAN relaxation of the stack in our DFT code, 10 runs (268 atoms): 473 to 859 s each on 16 vCPUs (Intel Xeon)."]}